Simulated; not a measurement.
{"title": "Cl moving from its neighbour to (*Ge)₂(*SiCl)GeCl, on bare Si₀.₅Ge₀.₅(100), with buckled dimers (p(2×2)) (after 1 Cl₂)", "sort": "transfer of an end group", "process": "chemical etching, by neutral molecules or atoms in a vacuum, with no ions, light or solvent", "equation": "(*Ge)₂(*SiCl)GeCl → (*Ge)₂GeCl₂ + *Si", "notation": "A star marks an atom that is bound to the rest of the solid, a dot a dangling bond, and (g) one molecule or atom in the gas.", "surface": "bare Si₀.₅Ge₀.₅(100), with buckled dimers (p(2×2)). The surface had already been through *Ge + *Si + Cl₂(g) → *Ge–Cl + *Si–Cl. Each earlier step gave the lowest such product that a search found, whatever its barrier.", "series": [{"series": "A surface atom takes a neighbour's end group (the earlier steps: 1 × Cl₂; the group that moves: Cl)", "what_changes": "the surface and its site", "here": "bare Si₀.₅Ge₀.₅(100), with buckled dimers (p(2×2)); Ge"}, {"series": "A surface atom takes a neighbour's end group (the surface: bare Si₀.₅Ge₀.₅(100), with buckled dimers (p(2×2)); the earlier steps: 1 × X₂; the group that moves: X; the atom: Ge)", "what_changes": "the halogen X", "here": "Cl"}], "method": {"slab": "The slab was cut from the bulk crystal, with 7 atomic layers and an H-capped back. The lowest 2 layers and their H are held. For this record DFT relaxed all but the 32 held atoms of the slab's 74 (Ge₂₈Si₂₈H₁₆Cl₂), in a periodic cell of 11.07 by 11.07 Å at 90° (1.22 nm²) that is 25 Å high. The cell's sides and the held atoms' places were set beforehand, with our DFT code, another plane-wave PAW code.", "dft": "Plane-wave PAW DFT in VASP 6.6.1, with a cutoff of 500 eV, a 2×2 mesh of k-points shifted from Γ by 0.5 and 0.5 of a step, Gaussian smearing of 0.01 eV and a dipole correction. The PAW datasets are VASP's Cl_h, Ge_GW, Ge_d, H_GW and Si, whose projectors are applied in real space on slabs. Of an element's two, the one with the d shell as valence is for its atoms in the bonds that the search named, those that leave, those bound to N, O or F before the step, and a gas's. Structures were converged on r²SCAN+rVV10's own forces, to 0.03 eV/Å unless a doubt says otherwise, by our optimiser, in which a learned potential only chooses the next point. Each energy is then a single point from a fresh start, with its total moment held at a whole number. Where a closed shell on a slab had orbitals that polarise easily, or a narrow gap, a start with opposed moments was tried too, and a triplet if that won, if the gap was narrow or, in r²SCAN+rVV10, if one atom had filled and empty levels close together. A molecule with a small gap was tried at other total moments. Other methods began from r²SCAN+rVV10's moments, and on a slab kept an open shell's total. The lowest state is given, and that search can miss a lower one. The values in HSE06-D3(BJ), rev-vdW-DF2 and RPBE are such single points on r²SCAN+rVV10's structures, and not those methods' own minima or saddles. RPBE has no dispersion term, so can put a state that dispersion binds, as it does a large adsorbed molecule, far too high. Short launches in RPBE start each run, seed its spins, and print the charges of r²SCAN+rVV10's orbitals, which they then hold still. Their energies and forces, of which VASP can warn, aren't used. HSE06's exact exchange is on VASP's coarser grid (PRECFOCK = Fast), which by an estimate puts about 1% of such cases off by 0.02 to 0.05 eV, or over 10% of a small value.", "search": "Paths were searched with the potential PET-MAD (PET-MAD-S 1.6, learned from r²SCAN without spin), with D3(BJ) added. From 2 choices of reacting atoms it relaxed 109 poses with the bonds half made, tried to climb from 4 of them to saddles, and drove the bonds from 10 other starts, and found 8 paths, repeats included. The choices were of these sorts: from the bonded neighbour; from the neighbour, from which it parts. 2 of the lowest paths were then tried in DFT. The record gives the lowest, preferring those without side reactions. Each saddle has a negative curvature in DFT, and was followed down on both sides. A lower path, or another reaction altogether, may exist. Beside those counts, a second search from 22 new starts, with another learned potential, offered DFT one further path. The path that is given came from it. The lowest product was also sought by a second search, from new starts.", "zero_point_terms": "They are harmonic, from the vibrations of 8 atoms at and around the reacting bonds, with all the others held. DFT's are from central differences of 0.03 Å, which soften the turning of an X–H, so that a free H₂'s or HF's reads up to about 200i cm⁻¹. "}, "known_errors": ["Against seven measured activation energies of eliminations from silanes, halodisilanes and germanes in the gas, r²SCAN+rVV10 with zero-point terms was off by 0.18 eV on average (8%), and missed our mark on the changes between like reactions (0.28 eV off, or about 100% of their mean size). On those molecules ωB97M-V (7%) and CCSD(T) (5%) met our marks. Taking SiF₂, SiCl₂, GeCl₂ or GeBr₂ out of a whole dimer on a perfect (100) terrace needed about twice the energy that their measured desorption temperatures imply (2.1 eV or 93% more, for an assumed prefactor of 10¹⁴ per second), which missed our mark, so a real face probably loses them by another route. These checks, and any counts of repeated searches, are from calculations in our DFT code, another code. The quickest 26 of 28 steps that were searched afresh in both codes had the same sort of outcome, though in one a search found only a part of the path. Their r²SCAN+rVV10 barriers and other energies differed by a mean 0.018 eV (under 2%), and by at most 0.05 eV but for two reaction energies (0.13 and 0.28 eV), whose searches probably found different products. The other 2 weren't compared.", "In a random 44 steps with a whole barrier, a harder search from another seed moved that by a mean 0.04 eV (3%), and lowered no highest saddle by over 0.05 eV, but in two it found only a barrier 0.3 or 0.5 eV (5 or 48%) higher. Of eight with a partial or stray path, it lowered one by 1.05 eV (75% of those barriers' mean). Of 11 with no barrier, it gave a saddle in one. ", "Energies are electronic ones, extrapolated to no smearing, with no zero-point, thermal or entropy terms and no spin–orbit coupling. They hold for this slab and coverage, and the slab's size wasn't varied for this case.", "A surface that earlier steps prepared may not be in its lowest form. "], "doubts": ["The alloy is one random arrangement, with each layer half Ge and every dimer Si–Ge, whereas Ge gathers at a real face.", "Some of these results are doubtful; see the notes after them."], "reacting_bonds": {"mechanism_searched": "The reacting Ge atom takes Cl from the Si atom to which it's bonded. The bond between the two is free to part or stay.", "site_and_mechanism": "from the bonded neighbour", "bonds_to_form": ["Ge52–Cl74"], "bonds_to_break": ["Si49–Cl74"], "bonds_free_to_break_or_stay": ["Ge52–Si49"]}, "outcome": "One saddle was found on the path. The reacting atom loses a halogen on the way, so the path doesn't end in the named product.", "values": [{"quantity": "barrier, on a path to another product", "definition": "The energy of the saddle less that of the surface before the step.", "eV": {"r²SCAN+rVV10": 2.03, "HSE06-D3(BJ)": 2.06, "rev-vdW-DF2": 1.76, "RPBE": 2.04}, "agreement": "The slab's 3 methods with dispersion span 0.30 eV, or 15% of r²SCAN+rVV10's value.", "zero_point_term_to_add_eV": {"r²SCAN+rVV10": -0.04}}, {"quantity": "reverse barrier, with further reactions", "definition": "The energy of the saddle less that of the path's end. It isn't that of the equation as written, since other bonds have changed too (in the path's end, Ge52–Cl73 parted).", "eV": {"r²SCAN+rVV10": 1.7, "HSE06-D3(BJ)": 1.7, "rev-vdW-DF2": 1.48, "RPBE": 1.72}, "agreement": "The slab's 3 methods with dispersion span 0.22 eV, or 13% of r²SCAN+rVV10's value.", "zero_point_term_to_add_eV": {"r²SCAN+rVV10": -0.02}}, {"quantity": "reaction energy, with further reactions", "definition": "The energy of the path's end less that of the surface before the step. It's negative where the step releases energy. The product is the minimum in which this path ends, and may not be the lowest. It isn't that of the equation as written, since other bonds have changed too (in the path's end, Ge52–Cl73 parted).", "eV": {"r²SCAN+rVV10": 0.34, "HSE06-D3(BJ)": 0.36, "rev-vdW-DF2": 0.28, "RPBE": 0.31}, "agreement": "The slab's 3 methods with dispersion agree on the sign, and span 0.08 eV, or 24% of r²SCAN+rVV10's value. RPBE, without dispersion, has the same sign as r²SCAN+rVV10.", "zero_point_term_to_add_eV": {"r²SCAN+rVV10": -0.02}}], "states": {"about": "All of these are r²SCAN+rVV10's, unless a key names another method. An atom's number is its place in the cell, and a bonded neighbour is any atom within about 1.3 times the sum of the covalent radii, which at a saddle can be a mere contact. Energies count from the surface before the step, with any arriving gas far away. An imaginary wavenumber is from DFT's curvature along a direction that the optimiser's model gave, so its size is roughly a lower limit. A slab's gap and edges are those of the whole thin slab at its k-points, surface states and underside included, so they aren't the material's own. Those points omit Γ, so they can overstate even the slab's gap, and serve only to compare states. The dipole is the whole cell's, and is positive where its positive end is on top. Bader's charges are left out where their basins were doubtful, and on a slab with covalent bonds between like atoms, where their signs can mislead. Hirshfeld's are on another scale, and are usually several times smaller. ", "in_order": [{"state": "the surface before the step", "is": "a minimum", "energy_eV": 0.0, "lengths_Å": {"Ge52–Cl74": 3.68, "Si49–Cl74": 2.07, "Ge52–Si49": 2.47}, "bonded_neighbours_Å": {"Si49": "Cl74 2.07, Si42 2.37, Ge41 2.41, Ge52 2.47", "Ge52": "Cl73 2.18, Ge44 2.46, Ge45 2.47, Si49 2.47", "Cl74": "Si49 2.07"}, "hirshfeld_charges_e": {"Si49": 0.1, "Ge52": 0.11, "Cl74": -0.1}, "gap_eV": {"r²SCAN+rVV10": 0.67, "HSE06-D3(BJ)": 1.05}, "band_edges_from_the_vacuum_eV": {"r²SCAN+rVV10": {"highest_filled": -5.67, "lowest_empty": -5.0}, "HSE06-D3(BJ)": {"highest_filled": -5.85, "lowest_empty": -4.8}}, "dipole_e_Å": -0.46}, {"state": "the path's start", "is": "a minimum", "energy_eV": 0.0, "lengths_Å": {"Ge52–Cl74": 3.68, "Si49–Cl74": 2.07, "Ge52–Si49": 2.47}}, {"state": "the saddle", "is": "a saddle", "energy_eV": 2.03, "lengths_Å": {"Ge52–Cl74": 2.27, "Si49–Cl74": 2.9, "Ge52–Si49": 2.52}, "angles_deg": {"Si49–Cl74–Ge52": 57, "Si49–Ge52–Cl74": 74}, "bonded_neighbours_Å": {"Si49": "Si42 2.33, Ge41 2.38, Ge52 2.52", "Ge52": "Cl74 2.27, Cl73 2.40, Ge44 2.45, Ge45 2.45, Si49 2.52", "Cl74": "Ge52 2.27"}, "hirshfeld_charges_e": {"Si49": 0.09, "Ge52": 0.14, "Cl74": -0.13}, "gap_eV": {"r²SCAN+rVV10": 0.67, "HSE06-D3(BJ)": 1.03}, "dipole_e_Å": -0.51}, {"state": "the path's end", "is": "a minimum", "energy_eV": 0.34, "lengths_Å": {"Ge52–Cl74": 2.18, "Si49–Cl74": 3.78, "Ge52–Si49": 2.44}, "bonded_neighbours_Å": {"Si49": "Si42 2.32, Ge41 2.35, Ge52 2.44", "Ge52": "Cl74 2.18, Si49 2.44, Ge44 2.45, Ge45 2.46", "Cl74": "Ge52 2.18"}, "hirshfeld_charges_e": {"Si49": 0.1, "Ge52": 0.11, "Cl74": -0.15}, "gap_eV": {"r²SCAN+rVV10": 0.55, "HSE06-D3(BJ)": 0.85}, "dipole_e_Å": -0.51, "other_bonds_since_the_reactants": "Si55–Cl73 formed, and Ge52–Cl73 parted"}]}, "structures": {"about": "Positions in Å of the reacting groups and the atoms that hold them, with the vacuum along +z. The minima and saddles are r²SCAN+rVV10's. The slab is periodic in its plane, so two bonded atoms may be printed a cell apart.", "the path's start": "Ge41 4.14 4.00 14.01; Si42 7.03 6.90 13.88; Ge44 6.88 1.43 13.96; Ge45 9.67 4.26 13.83; Si49 5.98 5.15 15.07; Ge52 7.74 3.42 15.11; Cl73 8.32 2.93 17.15; Cl74 5.57 5.68 17.03", "the saddle": "Ge41 4.07 3.99 14.06; Si42 7.04 6.95 13.90; Ge44 6.84 1.36 13.94; Ge45 9.73 4.29 13.80; Si49 6.20 4.89 14.61; Ge52 7.98 3.19 15.11; Cl73 9.55 1.65 16.08; Cl74 7.34 4.02 17.13", "the path's end": "Ge41 4.01 3.99 14.02; Si42 7.03 6.96 13.85; Ge44 6.89 1.37 13.98; Ge45 9.72 4.25 13.83; Si49 6.03 5.02 14.65; Ge52 7.78 3.37 15.07; Cl73 10.90 0.23 16.92; Cl74 8.11 3.18 17.21"}, "notes_on_the_results": {"doubts": ["By the path's end, Si55–Cl73 formed, and Ge52–Cl73 parted too. The equation doesn't show that, and the energies include it."]}, "run_times": ["search for the lowest product with the learned potential PET-MAD and D3(BJ), 2 runs (74 atoms): 127 to 162 s each on 16 vCPUs (AMD EPYC).", "r²SCAN+rVV10 relaxation in VASP, with the learned potential PET-MAD choosing the steps (72 atoms): 540 s on 16 vCPUs (AMD EPYC).", "r²SCAN+rVV10 single point in VASP, after a rough start in RPBE, 10 runs (72 to 74 atoms): 1,067 to 14,588 s each on 32 vCPUs (AMD EPYC, Intel Xeon).", "r²SCAN+rVV10 relaxation of a molecule in VASP, with the learned potential PET-MAD choosing the steps (2 atoms): 92 s on 8 vCPUs (AMD EPYC).", "r²SCAN+rVV10 single point of a molecule in VASP, after a rough start in RPBE (2 atoms): 130 s on 8 vCPUs (AMD EPYC).", "r²SCAN+rVV10 relaxation in VASP, with the learned potential PET-MAD choosing the steps, 6 runs (74 atoms): 330 to 1,419 s each on 32 vCPUs (AMD EPYC, Intel Xeon).", "relaxations with the learned potential PET-MAD and D3(BJ) (74 atoms): 77 s on 8 vCPUs (AMD EPYC).", "search for the step's paths with the learned potential PET-MAD and D3(BJ) (74 atoms): 1,953 s on 16 vCPUs (AMD EPYC).", "starts for a second search with the learned potential PET-MAD and D3(BJ) (74 atoms): 182 s on 8 vCPUs (AMD EPYC).", "searches for saddles and their ends with a learned potential, and not DFT (74 atoms): 17 s on one shared H100.", "single points on a second search's paths with the learned potential PET-MAD and D3(BJ) (74 atoms): 21 s on 4 vCPUs (Intel Xeon).", "r²SCAN+rVV10 search for saddles and their ends in VASP, with the learned potential PET-MAD choosing the steps (74 atoms): 4,339 s on 32 vCPUs (AMD EPYC).", "first guesses at the step's saddles with the learned potential PET-MAD and D3(BJ) (74 atoms): 164 s on 16 vCPUs (AMD EPYC).", "relaxations with a learned potential, and not DFT (74 atoms): 17 s on one shared H100.", "checks of the proposed structures with the learned potential PET-MAD and D3(BJ) (74 atoms): 23 s on 8 vCPUs (AMD EPYC).", "rev-vdW-DF2 single point in VASP, after a rough start in RPBE, 3 runs (74 atoms): 679 to 769 s each on 16 vCPUs (AMD EPYC, Intel Xeon).", "RPBE single point in VASP, after a rough start in RPBE, 3 runs (74 atoms): 436 to 546 s each on 16 vCPUs (AMD EPYC, Intel Xeon).", "HSE06-D3(BJ) single point in VASP, after a rough start in RPBE, 3 runs (74 atoms): 1,328 to 7,982 s each on 32 vCPUs (AMD EPYC).", "r²SCAN+rVV10 force constants by finite differences in VASP, 3 runs (74 atoms): 4,235 to 9,259 s each on 32 vCPUs (AMD EPYC, Intel Xeon)."]}